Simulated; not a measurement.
{"series": "Reduction of Ru(IV) with n × fluoride, at a net charge of +2, to Ru(III), with no proton", "what_changes": "the number of ligands, n", "about": "These values are gathered from the members' own records, and the series may have further members that aren't given here. A pair of members is compared in the methods that have both. The methods disagree on it if two put it in opposite orders, each by more than any stated margin, and it's otherwise too close to tell if one is within that margin. Signs are counted likewise. A percentage is null where the mean size is within the margin. Agreement between methods doesn't show that they're right.", "quantities": [{"quantity": "standard potential against the hydrogen electrode, in V, with 12 outer waters", "methods_and_checks": ["Single points in def2-TZVPD and SMD water, with any CCSD(T) in a local approximation (DLPNO) and near its basis limit, on B3LYP-D4's structures and vibrations of the lowest forms that a learned potential proposed, at 25 °C. Any CCSD(T) has ωB97M-V's outer waters. All methods share their arrangements, which scatter by about 6 kJ/mol a solute, so small differences between members may be chance. Against 76 potentials that were measured, or follow from measured constants, ωB97M-V's values with 12 outer waters were 0.20 V off on average (34% of their mean size), with a mean error of +0.12. The other methods' average misses were: PBE0-D3(BJ) 0.19, r²SCAN-D4 0.31, CCSD(T) 0.08 (on 12). Between like-charged cases that differ only in the ion or the ligand, the 104 changes were off by 35% of their measured mean size, and 96% of the 83 of 0.2 V or more had the right sign. Within one oxidation state, the 46 changes were off by 14% of their measured mean size, and 100% of the 35 of 0.2 V or more had the right sign. The check of ωB97M-V, whose marks were 0.3 V, 50% and 85%, was passed."], "members": [{"member": "n = 1", "note": "[RuF(OH)(H₂O)₄]²⁺ + e⁻ ⇌ [RuF(OH)(H₂O)₄]⁺.", "ωB97M-V": 1.22, "PBE0-D3(BJ)": 1.0, "r²SCAN-D4": 0.57}, {"member": "n = 2", "note": "[RuF₂(H₂O)₄]²⁺ + e⁻ ⇌ [RuF₂(H₂O)₄]⁺. Its record lists a doubt.", "ωB97M-V": 1.48, "PBE0-D3(BJ)": 1.2, "r²SCAN-D4": 0.75}], "agreement": {"margin": 0.05, "all methods": {"on_each_member's_sign": {"agree": 2, "disagree": 0}, "on_each_pair's_order": {"agree": 1, "disagree": 0}}, "PBE0-D3(BJ) against ωB97M-V": {"on_each_member's_sign": {"agree": 2, "disagree": 0}, "on_each_pair's_order": {"agree": 1, "disagree": 0}, "mean_difference": -0.25, "mean_absolute_difference_as_percent_of_the_mean_size": 18.5, "mean_absolute_difference_in_changes_between_members_as_percent_of_their_mean_size": 23.1}, "r²SCAN-D4 against ωB97M-V": {"on_each_member's_sign": {"agree": 2, "disagree": 0}, "on_each_pair's_order": {"agree": 1, "disagree": 0}, "mean_difference": -0.69, "mean_absolute_difference_as_percent_of_the_mean_size": 51.1, "mean_absolute_difference_in_changes_between_members_as_percent_of_their_mean_size": 30.8}}}, {"quantity": "standard potential against the hydrogen electrode, in V, with no outer waters", "methods_and_checks": ["Single points in def2-TZVPD and SMD water, with any CCSD(T) in a local approximation (DLPNO) and near its basis limit, on B3LYP-D4's structures and vibrations of the lowest forms that a learned potential proposed, at 25 °C. Each species' form was chosen by ωB97M-V, allowing for outer waters, and so needn't be its lowest without them, or in another method. Against 76 potentials that were measured, or follow from measured constants, ωB97M-V's values with no outer waters were 0.47 V off on average (83% of their mean size), with a mean error of +0.43. The other methods' average misses were: PBE0-D3(BJ) 0.36, r²SCAN-D4 0.27, LC-ωPBE-D3(BJ) 0.44, CCSD(T) 0.29 (on 12). Between like-charged cases that differ only in the ion or the ligand, the 104 changes were off by 29% of their measured mean size, and 99% of the 83 of 0.2 V or more had the right sign. Within one oxidation state, the 46 changes were off by 18% of their measured mean size, and 100% of the 35 of 0.2 V or more had the right sign. The check of ωB97M-V, whose marks were 0.3 V, 50% and 85%, was missed."], "members": [{"member": "n = 1", "note": "[RuF(OH)(H₂O)₄]²⁺ + e⁻ ⇌ [RuF(OH)(H₂O)₄]⁺.", "ωB97M-V": 1.78, "PBE0-D3(BJ)": 1.34, "r²SCAN-D4": 0.96, "LC-ωPBE-D3(BJ)": 1.5}, {"member": "n = 2", "note": "[RuF₂(H₂O)₄]²⁺ + e⁻ ⇌ [RuF₂(H₂O)₄]⁺. Its record lists a doubt.", "ωB97M-V": 1.99, "PBE0-D3(BJ)": 1.53, "r²SCAN-D4": 1.12, "LC-ωPBE-D3(BJ)": 1.7}], "agreement": {"margin": 0.05, "all methods": {"on_each_member's_sign": {"agree": 2, "disagree": 0}, "on_each_pair's_order": {"agree": 1, "disagree": 0}}, "PBE0-D3(BJ) against ωB97M-V": {"on_each_member's_sign": {"agree": 2, "disagree": 0}, "on_each_pair's_order": {"agree": 1, "disagree": 0}, "mean_difference": -0.45, "mean_absolute_difference_as_percent_of_the_mean_size": 23.9, "mean_absolute_difference_in_changes_between_members_as_percent_of_their_mean_size": 9.5}, "r²SCAN-D4 against ωB97M-V": {"on_each_member's_sign": {"agree": 2, "disagree": 0}, "on_each_pair's_order": {"agree": 1, "disagree": 0}, "mean_difference": -0.845, "mean_absolute_difference_as_percent_of_the_mean_size": 44.8, "mean_absolute_difference_in_changes_between_members_as_percent_of_their_mean_size": 23.8}, "LC-ωPBE-D3(BJ) against ωB97M-V": {"on_each_member's_sign": {"agree": 2, "disagree": 0}, "on_each_pair's_order": {"agree": 1, "disagree": 0}, "mean_difference": -0.285, "mean_absolute_difference_as_percent_of_the_mean_size": 15.1, "mean_absolute_difference_in_changes_between_members_as_percent_of_their_mean_size": 4.8}}}]}